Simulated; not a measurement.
{"formula": "RbTiI3", "space_group": "C2/m", "property": "refractive index and optical absorption", "method": {"name": "r²SCAN+U+rVV10 by independent particles, moved to HSE06's gap, without excitons, local fields, phonons or spin–orbit coupling", "program": "dft", "known_error": "We have no test on magnets, and in our tests on 54 other crystals with direct gaps over 1.2 eV, it missed the refractive index measured below the gap by 3% on average."}, "notes": ["In a magnet one shift for all transitions is crude, and those within an ion's own shell, which colour many such crystals, are missing. If p, d or f levels of I form a band edge, spin–orbit coupling mixes them, which can brighten a weak or forbidden transition, though not one that parity forbids, and can shrink the spread between polarisations.", "HSE06 can hold up moments and open a false gap in a compound that is really a metal, as many with one d electron or a mixed valence are.", "The onsets share the error of HSE06's gap. In our tests on 44 magnetic insulators of 3d metals, HSE06 missed the measured gap, mostly an edge of absorption, by 0.7 eV on average, and was usually too wide.", "The remaining notes are on the crystal's structure and ground state.", "In our tests on five chlorides and bromides, the gap in r²SCAN with a U was up to 1.5 eV too narrow.", "r²SCAN+U+rVV10 can choose the wrong magnetic order, or give one to a crystal that really has none.", "With a U, an order of the d orbitals can distort a crystal far more than it really does."], "caution": "The crystal's structure or ground state is in some doubt; see the notes after the results.", "values": {"refractive_index_at_long_wavelengths": 1.98, "electronic_permittivity": 3.93, "refractive_index_at_589_nm": 2.07, "refractive_index_at_589_nm_by_polarisation": {"at 18° from a": 2.02, "at 8° from b": 2.03, "at 6° from c": 2.17}, "birefringence_at_long_wavelengths": 0.075, "birefringence_at_589_nm": 0.148, "abbe_number": null, "onset_of_direct_absorption_at_1_per_μm_eV": 2.58, "onset_above_band_gap_eV": 0.17, "onset_of_direct_absorption_at_10_per_μm_eV": 2.72, "direct_absorption_at_589_nm_per_μm": 0, "efficiency_of_an_ideal_solar_cell_0.5_μm_thick_by_direct_absorption_percent": 9.9}, "structure": {"cell": {"a": 13.856, "b": 8.076, "c": 7.084, "beta": 99.97}, "sites": [["Rb", "4i", 0.3396, 0, 0.2645], ["Ti", "2a", 0, 0, 0], ["Ti", "2c", 0, 0, 0.5], ["I", "4i", 0.1705, 0, 0.8106], ["I", "8j", 0.086, 0.2498, 0.2818]], "relaxed_in": "r²SCAN+U+rVV10 (U = 1.4 eV on Ti)", "starting_structure": "a calculated one from the Alexandria database"}, "ground_state": {"method": "r²SCAN+U+rVV10", "program": "dft", "energy_above_hull_meV_per_atom": 5, "magnetic_order": "antiferromagnetic", "kind_of_order_is_decided_in_this_method": false}, "notes_on_the_results": {"notes": ["Every transition is moved up by 0.50 eV, which makes the least direct gap 2.48 eV, as in HSE06. The band gap in HSE06 is 2.42 eV, and without phonons nothing is absorbed between the two.", "The transition across r²SCAN+U+rVV10's least direct gap is forbidden or nearly so: its Kane energy 2|p|²/m is under 0.01 eV. The first transition at that point whose mean Kane energy is 1 eV or more lies 2.09 eV higher.", "Some polarisation reaches 1 per μm at 2.55 eV, and at 3.38 eV all of them do, a spread of 0.83 eV. The first polarisation lies at 39° from a and the last at 34° from a, 60° apart.", "Up to 9 eV, the mean ε₂, smoothed by 0.1 eV, has peaks of 0.87 at 2.8 eV and 6.7 at 7.9 eV.", "The mean index rises by 0.1611 from 656 to 486 nm, for an Abbe number of 6.7, which doesn't count, since the crystal absorbs at or near those wavelengths.", "Sunlight (AM1.5G) offers 7.3 mA/cm² above the band gap of 2.42 eV, of which a film 500 nm thick on a mirror, with no reflection at its front, absorbs 5.1 by direct transitions. With only the radiative loss of a perfect absorber with that gap, a film's efficiency would be 9.9%.", "The remaining notes are on the crystal's structure and ground state.", "The crystal's relaxation began in space group P6_3/mmc with 10 atoms in the primitive cell, and didn't keep that symmetry.", "The magnetic order is undecided, since the lowest states are too close to rank with confidence.", "The gap depends on the order: in r²SCAN+U+rVV10 and on the same k-points, another state, with a net moment of 2.0 μB per formula unit, has a gap that is 0.13 eV narrower."]}, "run_times": {"this_property": ["HSE06 single point with band energies, 2 runs (20 atoms, 12 k-points, bands at 6 k-points, spin-polarised): 84 s to 2.2 min each on 32 vCPUs (Intel Xeon).", "PBEsol+U single point, 2 runs (20 atoms, 4 k-points, spin-polarised): 15 to 31 s each on 4 vCPUs (Intel Xeon).", "PBEsol+U search for the lowest filling of the orbitals (20 atoms, 4 k-points, spin-polarised, light settings): 6.6 min on 4 vCPUs (Intel Xeon).", "r²SCAN+U+rVV10 single point with independent-particle optics (20 atoms, 72 k-points, 295 bands, k·p interpolation between the k-points, spin-polarised): 6.1 min on 16 vCPUs (Intel Xeon).", "r²SCAN+U+rVV10 single point with independent-particle optics (20 atoms, 72 k-points, 1 k-point for the optics, 63 empty bands, spin-polarised): 4.0 min on 16 vCPUs (Intel Xeon).", "Together these used 5.1 vCPU-hours."]}}